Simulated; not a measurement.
{"formula": "TlPu2F8", "space_group": "C2/m", "property": "orbital make-up of the electronic states", "method": {"name": "r²SCAN+U (U = 1 eV on Pu), with Löwdin's projections of the states", "program": "dft", "known_error": "We haven't tested it with a U on an f shell, and without a U another choice of orbitals often changes a share by 10 to 60% of itself, and typically moves a centre by 0.1 eV, or by 0.3 for an early metal's d and 0.7 for a metal's p."}, "notes": ["The DFT code projects the states on free atoms' orbitals, made orthogonal by Löwdin's method, and our own script averages over energy, so counts and shares are approximate.", "A shell's centre is the mean energy of the middle 80% of its filled states, over all its element's atoms, and its marks are the means around their 10% and 90% points. Its count includes its share of the bonds, so a formally empty shell has one too.", "What a shell has below the lowest energy that is counted, as in the 2s bands of N, O and F, is left out, so its count can be short.", "Energies are from the Fermi level, and states are counted down to −12 eV, or −17 for Tl 6s. A shell may have gaps between its marks, so its centre is a mean and needn't be a level. Weight in a distant band can pull a mark far out, and the centre too.", "The U lowers the filled states of the shell that it acts on and raises the empty ones, so these figures depend on its size.", "In reality the 5f states of Pu are much changed by spin–orbit coupling and by correlation, which are left out, so their figures are only a rough guide.", "Densities of states are of both spins, and are converged to about 5%, except beside narrow peaks and in dips. Those at the Fermi level are averaged over about 0.1 eV, so beside a steep edge they take in its tail.", "The rest of the states lies in shells that aren't named, such as most elements' outer s, or in no orbital, as between the atoms. Most metals' empty p shells aren't projected on, so their neighbours' counts and shares take in part of that weight.", "The d shell of Pu is wide enough to take in part of the neighbours' states, so its weight in the filled states and at the Fermi level can be too high.", "These states are calculated without spin–orbit coupling, which would split Tl 6p.", "The remaining notes are on the crystal's structure and ground state.", "r²SCAN+U can choose the wrong magnetic order, or give one to a crystal that really has none."], "caution": "The crystal's structure or ground state is in some doubt; see the notes after the results.", "structure": {"cell": {"a": 7.136, "b": 11.044, "c": 4.442, "beta": 98.34}, "sites": [["Tl", "2a", 0, 0, 0], ["Pu", "4h", 0, 0.3244, 0.5], ["F", "4g", 0, 0.2658, 0], ["F", "4i", 0.3959, 0, 0.2424], ["F", "8j", 0.1908, 0.1486, 0.5751]], "relaxed_in": "r²SCAN+U (U = 1 eV on Pu)", "starting_structure": "a calculated one from the Alexandria database"}, "values": {"filled_shells": {"Tl 6s": {"electrons_per_atom": 1.9, "centre_eV": -3.62, "lower_mark_eV": -6.7, "upper_mark_eV": -2.7}, "Tl 6p": {"electrons_per_atom": 0.3, "centre_eV": -5.52, "lower_mark_eV": -6.6, "upper_mark_eV": -4.0}, "Pu 6d": {"electrons_per_atom": 1.0, "centre_eV": -6.17, "lower_mark_eV": -6.8, "upper_mark_eV": -4.9}, "Pu 5f": {"electrons_per_atom": 4.8, "centre_eV": -2.26, "lower_mark_eV": -5.0, "upper_mark_eV": -0.9}, "F 2p": {"electrons_per_atom": 5.5, "centre_eV": -5.21, "lower_mark_eV": -6.5, "upper_mark_eV": -4.2}}, "states_at_the_fermi_level_per_eV_per_atom": 0.74, "mean_states_per_eV_per_atom_in_ranges_from_the_fermi_level": {"−1.5 to 0 eV": 0.065, "−0.3 to 0 eV": 0.29, "0 to 0.3 eV": 0.31, "0 to 1.5 eV": 0.31}, "shares_at_the_fermi_level_percent": {"Pu 5f": 94, "F 2p": 4, "Pu 6d": 1, "the rest": 1}, "states_at_the_fermi_level_per_eV_per_atom_of_its_element": {"Tl 6s": 0.002, "Tl 6p": 0.004, "Pu 6d": 0.025, "Pu 5f": 3.82, "F 2p": 0.046}}, "ground_state": {"method": "r²SCAN+U", "program": "dft", "energy_above_hull_meV_per_atom": 7, "magnetic_order": "ferromagnetic", "kind_of_order_is_decided_in_this_method": false}, "notes_on_the_results": {"notes": ["Within 1.5 eV of the Fermi level the density of states, per eV and atom and averaged over about 0.1 eV, is highest (0.87) at +1.10 eV. It stays above half of that from +1.02 to +1.23 eV. Unaveraged, it is under 0.002, as in a gap or a very light band, from about −1.47 to −0.12 eV.", "The remaining notes are on the crystal's structure and ground state.", "The ground state's moments on plutonium are the spins alone, without the orbital moments that spin–orbit coupling brings. The real moments on plutonium, and their order, may be quite different, or they may vanish.", "The magnetic order is undecided, since the lowest states are too close to rank with confidence.", "An order of the f orbitals strains the crystal by up to 0.6% and shifts atoms by up to 0.03 Å, which is averaged out in the structure that is given.", "The electrons with a U may settle in several states, and this is the lowest that a search found in this cell.", "The ground state's Fermi level lies about 0.1 eV above a gap of about 1.4 eV, with 1 electron between them for every 11 atoms, and about 0.1 eV below a gap of about 0.6 eV, with 1 hole between them for every 11 atoms.", "The crystal comes out as a metal with its U, which suits insulators: a U favours moments, and an order of charges or orbitals that would open a gap can be missed."]}, "run_times": {"this_property": ["r²SCAN+U single point with density of states (11 atoms, 288 k-points, 1,815-point k-mesh for the density of states, spin-polarised): 4.0 min on 16 vCPUs (Intel Xeon)."]}}